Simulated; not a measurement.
{"formula": "NbRuCuSn", "space_group": "F-43m", "property": "Mössbauer parameters", "of": {"nucleus": "119Sn"}, "method": {"name": "r²SCAN", "program": "dft", "known_error": "In our tests its isomer shifts missed 27 measured ones by 0.12 mm/s on average, and its splittings were typically a quarter off, and too large for tin(II)."}, "notes": ["The parameters are for atoms at rest. Velocities are for the γ ray of 23.87 keV.", "The isomer shift is against CaSnO₃ or SnO₂, from the density at the nucleus by a straight line that is fitted to the measured shifts of 27 sites. How well it ranks similar crystals hasn't been tested.", "The values leave out spin–orbit coupling.", "The remaining notes are on the crystal's structure and ground state.", "In an intermetallic compound, boride, carbide or silicide of a transition metal, the gap in r²SCAN can be too wide as well as too narrow."], "structure": {"cell": {"a": 6.324}, "sites": [["Nb", "4a", 0, 0, 0], ["Ru", "4c", 0.25, 0.25, 0.25], ["Cu", "4d", 0.75, 0.75, 0.75], ["Sn", "4b", 0.5, 0.5, 0.5]], "relaxed_in": "r²SCAN", "starting_structure": "a calculated one from the Open Quantum Materials Database"}, "values": {"sites": {"Sn": {"isomer_shift_mm_per_s": 1.16, "quadrupole_splitting_mm_per_s": 0}}}, "ground_state": {"method": "r²SCAN", "program": "dft", "energy_above_hull_meV_per_atom": 105, "magnetic_order": "none"}, "notes_on_the_results": {"notes": ["By Löwdin's projections, Sn's valence shell holds 1.25 s and 3.09 p electrons. These counts move charge from anions to cations, so they compare only between sites with like neighbours, and to about 0.03 electron. In a few test crystals an s electron was worth about +3.6 mm/s of shift, and a p electron −0.4."]}, "run_times": {"this_property": ["r²SCAN single point with electric field gradients (4 atoms, 9×9×9 k-mesh): 5 s on 4 vCPUs (AMD EPYC).", "r²SCAN single point (4 atoms, 9×9×9 k-mesh): 7 s on 4 vCPUs (AMD EPYC).", "Together these used 48 vCPU-seconds."]}}